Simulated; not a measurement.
{"material": "amorphous SiO₂/largely crystalline HfO₂ with an oxide layer of 50% Hg and 50% Zr", "family": "dipole layers between amorphous silica and largely crystalline hafnia", "design": {"dopant": "Zr", "codopant": "Hg", "share": 50}, "added_cations_1e14_per_cm2": {"Hg": 3.63, "Zr": 3.63}, "method": "Learned potentials made this structure. NEP89 quenched the two films, and PET-MAD relaxed them, and then, with every mass set to 25 u, melted the middle of the stack at 5000 K, held it at 3200 K for 4.5 ps, cooled it to 1400 K in 9 ps and then to 100 K, and relaxed it. r²SCAN at 500 eV (PAW, Γ point, dipole correction) then relaxed it for up to 12 steps, towards 0.12 eV/Å. Atoms tagged 0 stayed where the potentials put them, and those tagged 2 moved as one body. The undoped stacks' and crystalline oxides' values were calculated beforehand in the DFT code, with the same PAW files. A threshold shift is the vacuum step of a blank, which is the same stack with a layer of HfO₂, less this stack's.", "check_against_measurements": "This method missed its check: for six elements, differences between mean shifts were 0.32 V off, where 0.25 was allowed and predicting no change gives 0.44. That supports a large change's direction, and not its size. The other quantities are unchecked. No measured shift was compared for Hg. No measured shift was compared for Zr.", "limits": "There is no silicon channel, gate metal or fixed charge, and the layer was put at the interface by hand. The potentials have no explicit long-range electrostatics. PET-MAD's energies favour large dipoles more than r²SCAN's do, so it probably exaggerates differences between layers. The slab's free faces can set its gap. The melt's height is fixed by an assumed volume for each oxide, which the added thickness mostly repeats.", "note": "This is one small glass. Its step scatters from glass to glass by 0.6 to 1.2 V, depending on the layer, so only the mean of many is a prediction. A state's shares are as the DFT code divides it among the atoms, and another division would give other shares.", "zero_of_the_shifts": "The blank only adds HfO₂ to HfO₂, which should shift nothing, yet its vacuum step lies 0.26 ± 0.05 V from that of the stack with no layer, for an unknown cause. So the zero of these shifts is unsure by about that much, and those from the blank were mostly more negative than the measured ones.", "left_out_of_the_mean_because": "the gap was under 0.2 eV", "r2SCAN": {"vacuum_step_hafnia_less_silica_eV": -1.19, "slab_gap_eV": 0.021, "highest_filled_state_shares": {"O": 0.88, "Si": 0.0, "Hf": 0.03, "Hg": 0.08, "Zr": 0.01}, "lowest_empty_state_shares": {"O": 0.92, "Si": 0.0, "Hf": 0.03, "Hg": 0.04, "Zr": 0.01}, "threshold_shift_V": -0.809, "largest_force_left_eV_per_angstrom": 0.109, "dopants": {"Hg": {"effective_coordination_number": 2.17, "oxygen_bond_angstrom": 2.2, "share_of_its_oxygens_on_Si": 0.29, "share_of_its_oxygens_on_Hf": 0.43}, "Zr": {"effective_coordination_number": 4.8, "oxygen_bond_angstrom": 2.042, "share_of_its_oxygens_on_Si": 0.35, "share_of_its_oxygens_on_Hf": 0.5}}, "Si_O_Si_bridges": 44, "oxygens_on_one_Si": 8, "O_O_bonds": 0}, "structure_from_the_learned_potentials": {"cell_angstrom": [10.5, 10.5, 29.0], "elements": "O O O O Si O O Si O O O Si O O Si O O Si O O O O O O O O O O Si O Si O Si O O Si O Si O O O O Si O Si O O Si O O Si Si Si O O Si O O O O O Si Si O Si Si O Si Si Si O O O O O O O O O O O Hf Hf O Hf Hf O O O O O O O O O O O O O Hf O Hf O Hf O O O Hf O O O O Hf O O O O O Hf O Hf O Hf Hf Hf Hf Hf Hf Hf Hf O O O Hf Hf O O Hf O O O Hf O Hf O Hg O Zr O O Hg O O O O O Hg O Zr Zr O Hg O Zr", "tags": "10111101010011110011001101001001100010001001010101010111000000010100100111211111222121211122212122222212121112221111221211211111212212222222111211111111111111111111", "positions_angstrom": [[1.336, 1.959, 9.787], [8.316, 8.392, 5.354], [5.024, 3.618, 11.744], [1.449, 0.326, 11.906], [1.343, 1.857, 11.408], [5.37, 9.62, 14.419], [6.318, 6.711, 5.175], [4.21, 2.239, 11.748], [1.421, 1.264, 5.429], [6.213, 0.052, 10.302], [6.534, 1.057, 5.854], [5.37, 5.598, 5.867], [3.63, 9.887, 9.841], [4.22, 5.219, 9.66], [7.722, 10.36, 10.79], [10.442, 2.552, 11.874], [9.181, 1.003, 5.496], [1.27, 0.757, 8.726], [4.786, 8.078, 11.229], [7.795, 9.892, 12.331], [0.269, 9.429, 5.63], [5.67, 9.144, 5.662], [8.374, 6.342, 12.664], [3.349, 7.507, 8.912], [2.613, 5.385, 7.47], [6.372, 5.694, 11.076], [7.86, 4.992, 8.031], [8.038, 2.604, 7.212], [4.84, 5.146, 11.203], [3.978, 0.631, 5.63], [2.709, 4.539, 6.086], [8.923, 5.913, 10.166], [3.515, 8.35, 10.29], [3.137, 3.019, 6.383], [5.168, 0.045, 7.928], [8.206, 8.943, 8.254], [0.898, 9.912, 9.558], [0.126, 0.5, 6.013], [1.202, 4.577, 5.494], [2.591, 0.856, 7.799], [2.622, 2.659, 11.976], [9.595, 8.329, 7.676], [6.825, 8.054, 5.937], [3.946, 5.865, 12.37], [2.78, 1.459, 6.298], [4.366, 1.734, 10.19], [8.992, 4.563, 5.692], [7.929, 5.459, 11.429], [10.44, 6.802, 5.702], [4.592, 1.221, 12.948], [10.389, 5.257, 6.174], [1.015, 9.437, 11.128], [3.793, 6.082, 8.311], [8.484, 1.308, 10.648], [9.514, 3.481, 9.526], [4.892, 0.726, 14.543], [3.939, 5.173, 5.198], [8.042, 10.459, 7.689], [7.034, 8.044, 7.566], [0.086, 0.824, 7.625], [4.993, 6.322, 7.268], [9.786, 8.22, 6.06], [7.77, 4.099, 6.682], [8.263, 9.129, 9.846], [9.235, 4.966, 8.901], [4.86, 0.346, 9.502], [6.305, 4.276, 6.024], [5.329, 0.082, 6.304], [9.113, 2.779, 10.922], [7.97, 1.132, 6.577], [10.423, 5.112, 7.809], [10.223, 8.884, 11.847], [5.969, 6.816, 14.244], [1.666, 2.114, 17.783], [5.752, 7.113, 23.77], [4.392, 0.145, 20.289], [2.915, 8.114, 13.954], [9.633, 8.743, 18.196], [4.35, 1.582, 18.057], [7.578, 6.894, 16.484], [8.515, 1.862, 22.008], [1.795, 8.858, 23.397], [4.381, 0.11, 22.297], [10.449, 7.569, 14.486], [9.629, 3.612, 22.297], [6.589, 8.672, 16.092], [5.793, 5.356, 21.814], [7.14, 4.153, 16.063], [8.052, 8.977, 14.749], [4.747, 7.078, 20.051], [8.194, 7.108, 23.823], [2.943, 0.109, 23.821], [3.266, 5.36, 22.009], [3.644, 0.772, 15.554], [0.502, 7.111, 23.769], [9.709, 0.094, 20.164], [5.752, 3.609, 23.772], [0.545, 8.858, 21.812], [2.943, 3.609, 23.825], [1.794, 5.359, 23.397], [8.194, 0.109, 23.821], [7.047, 8.858, 23.398], [1.864, 7.461, 19.316], [1.795, 1.857, 23.397], [2.515, 5.111, 18.775], [0.543, 5.36, 21.81], [10.401, 3.603, 20.015], [0.558, 8.873, 19.675], [7.24, 0.048, 16.82], [3.266, 1.861, 22.008], [8.517, 8.859, 22.008], [8.514, 5.36, 22.007], [8.626, 6.858, 18.194], [9.867, 7.095, 20.196], [6.973, 8.507, 18.387], [6.15, 1.642, 15.032], [8.194, 3.611, 23.824], [5.793, 1.851, 21.815], [3.443, 6.918, 18.005], [0.542, 1.85, 21.813], [5.719, 5.275, 19.662], [4.934, 7.516, 16.521], [7.046, 1.858, 23.399], [2.868, 0.327, 17.497], [1.588, 8.104, 15.374], [0.735, 5.47, 19.535], [0.294, 1.77, 19.242], [8.302, 10.284, 18.516], [4.38, 3.611, 22.301], [5.525, 1.814, 19.58], [2.943, 7.109, 23.822], [5.794, 8.857, 21.814], [1.586, 0.043, 19.2], [9.631, 0.11, 22.296], [7.046, 5.359, 23.399], [3.266, 8.859, 22.007], [0.503, 3.611, 23.766], [4.381, 7.111, 22.298], [5.753, 0.11, 23.77], [0.502, 0.11, 23.769], [4.967, 5.423, 17.855], [5.424, 9.054, 19.63], [2.22, 6.687, 16.508], [9.631, 7.11, 22.295], [6.82, 0.15, 19.774], [3.04, 3.57, 16.975], [6.864, 2.679, 18.425], [5.807, 5.606, 15.898], [7.547, 5.685, 19.339], [4.127, 4.502, 15.414], [0.25, 3.497, 14.578], [2.143, 8.274, 11.149], [3.93, 9.087, 18.248], [1.564, 9.664, 16.493], [9.105, 2.212, 15.107], [8.168, 3.843, 11.692], [8.297, 0.773, 13.87], [9.276, 1.503, 17.966], [4.674, 7.867, 13.247], [7.472, 2.293, 16.535], [10.149, 5.669, 17.92], [2.49, 4.744, 13.85], [4.756, 3.595, 20.231], [9.034, 8.101, 13.281]]}, "structure_after_r2SCAN": {"cell_angstrom": [10.5, 10.5, 29.0], "elements": "O O O O Si O O Si O O O Si O O Si O O Si O O O O O O O O O O Si O Si O Si O O Si O Si O O O O Si O Si O O Si O O Si Si Si O O Si O O O O O Si Si O Si Si O Si Si Si O O O O O O O O O O O Hf Hf O Hf Hf O O O O O O O O O O O O O Hf O Hf O Hf O O O Hf O O O O Hf O O O O O Hf O Hf O Hf Hf Hf Hf Hf Hf Hf Hf O O O Hf Hf O O Hf O O O Hf O Hf O Hg O Zr O O Hg O O O O O Hg O Zr Zr O Hg O Zr", "tags": "10111101010011110011001101001001100010001001010101010111000000010100100111211111222121211122212122222212121112221111221211211111212212222222111211111111111111111111", "positions_angstrom": [[1.33, 1.951, 9.788], [8.316, 8.392, 5.354], [4.982, 3.714, 11.733], [1.408, 0.3, 11.905], [1.338, 1.834, 11.4], [5.532, 9.79, 14.271], [6.318, 6.711, 5.175], [4.213, 2.319, 11.625], [1.421, 1.264, 5.429], [6.203, 0.129, 10.311], [6.534, 1.057, 5.854], [5.37, 5.598, 5.867], [3.621, 9.976, 9.856], [4.222, 5.274, 9.681], [7.712, 10.363, 10.752], [10.441, 2.546, 11.857], [9.181, 1.003, 5.496], [1.27, 0.757, 8.726], [4.86, 8.15, 11.095], [7.818, 9.883, 12.296], [0.269, 9.429, 5.63], [5.67, 9.144, 5.662], [8.458, 6.214, 12.712], [3.364, 7.544, 8.856], [2.613, 5.385, 7.47], [6.431, 5.74, 11.071], [7.86, 4.992, 8.031], [8.038, 2.604, 7.212], [4.89, 5.239, 11.186], [3.978, 0.631, 5.63], [2.709, 4.539, 6.086], [8.958, 5.898, 10.185], [3.536, 8.408, 10.209], [3.137, 3.019, 6.383], [5.168, 0.045, 7.928], [8.206, 8.943, 8.254], [0.907, 9.9, 9.534], [0.126, 0.5, 6.013], [1.202, 4.577, 5.494], [2.591, 0.856, 7.799], [2.625, 2.638, 11.937], [9.595, 8.329, 7.676], [6.825, 8.054, 5.937], [4.066, 6.03, 12.366], [2.78, 1.459, 6.298], [4.391, 1.85, 10.067], [8.992, 4.563, 5.692], [7.972, 5.414, 11.428], [10.44, 6.802, 5.702], [4.682, 1.254, 12.745], [10.389, 5.257, 6.174], [1.028, 9.411, 11.087], [3.793, 6.082, 8.311], [8.529, 1.275, 10.607], [9.522, 3.471, 9.499], [5.078, 0.889, 14.315], [3.939, 5.173, 5.198], [8.042, 10.459, 7.689], [7.034, 8.044, 7.566], [0.086, 0.824, 7.625], [4.993, 6.322, 7.268], [9.786, 8.22, 6.06], [7.77, 4.099, 6.682], [8.218, 9.105, 9.846], [9.235, 4.966, 8.901], [4.865, 0.41, 9.473], [6.305, 4.276, 6.024], [5.329, 0.082, 6.304], [9.126, 2.756, 10.877], [7.97, 1.132, 6.577], [10.423, 5.112, 7.809], [10.228, 8.809, 11.752], [6.21, 7.105, 14.074], [1.899, 2.294, 17.591], [5.931, 7.279, 23.467], [4.584, 0.301, 19.937], [3.015, 8.368, 13.762], [9.838, 8.911, 17.884], [4.576, 1.77, 17.757], [7.673, 7.0, 16.274], [8.694, 2.028, 21.705], [1.974, 9.024, 23.094], [4.56, 0.276, 21.994], [10.558, 7.614, 14.327], [9.807, 3.778, 21.994], [6.758, 8.859, 15.884], [5.972, 5.522, 21.511], [7.275, 4.269, 15.754], [8.318, 9.12, 14.704], [4.93, 7.249, 19.759], [8.373, 7.274, 23.52], [3.121, 0.275, 23.518], [3.445, 5.526, 21.706], [3.85, 1.015, 15.367], [0.68, 7.277, 23.466], [9.902, 0.245, 19.857], [5.931, 3.775, 23.469], [0.723, 9.024, 21.508], [3.122, 3.775, 23.521], [1.973, 5.525, 23.093], [8.372, 0.275, 23.518], [7.226, 9.024, 23.095], [2.06, 7.597, 19.07], [1.974, 2.023, 23.094], [2.683, 5.252, 18.45], [0.722, 5.526, 21.507], [10.579, 3.77, 19.709], [0.736, 9.013, 19.404], [7.358, 0.265, 16.597], [3.444, 2.027, 21.705], [8.696, 9.025, 21.704], [8.693, 5.526, 21.704], [8.818, 7.018, 17.921], [10.042, 7.255, 19.873], [7.177, 8.68, 18.099], [6.328, 1.82, 14.732], [8.372, 3.777, 23.521], [5.972, 2.017, 21.512], [3.595, 7.071, 17.735], [0.721, 2.017, 21.51], [5.916, 5.457, 19.402], [5.013, 7.742, 16.14], [7.224, 2.024, 23.096], [3.068, 0.474, 17.321], [1.667, 8.33, 15.15], [0.886, 5.623, 19.263], [0.483, 1.926, 19.023], [8.513, 10.454, 18.239], [4.559, 3.777, 21.998], [5.758, 1.982, 19.311], [3.122, 7.275, 23.519], [5.972, 9.023, 21.511], [1.793, 0.173, 18.946], [9.81, 0.276, 21.992], [7.224, 5.525, 23.096], [3.444, 9.025, 21.704], [0.681, 3.777, 23.463], [4.559, 7.277, 21.995], [5.932, 0.276, 23.467], [0.68, 0.276, 23.466], [5.176, 5.676, 17.578], [5.668, 9.206, 19.386], [2.333, 6.94, 16.274], [9.81, 7.276, 21.992], [7.044, 0.305, 19.524], [3.17, 3.712, 16.685], [7.112, 2.829, 18.162], [5.997, 5.736, 15.644], [7.737, 5.864, 19.073], [4.234, 4.742, 15.242], [0.331, 3.728, 14.376], [2.191, 8.282, 11.102], [4.182, 9.208, 17.935], [1.771, 9.962, 16.189], [9.277, 2.308, 14.873], [8.137, 3.787, 11.644], [8.517, 0.837, 13.657], [9.496, 1.668, 17.692], [4.778, 8.055, 13.095], [7.676, 2.413, 16.249], [10.326, 5.816, 17.636], [2.479, 5.031, 13.631], [4.958, 3.756, 19.902], [9.06, 8.053, 13.192]]}, "run_times": ["melt and quench of 2 cells with the learned potential PET-MAD, 64 runs (164 atoms): 2,432 to 6,068 s each on 4 vCPUs (AMD EPYC, Intel Xeon).", "r²SCAN relaxation, 117 runs (164 atoms): 139 to 2,108 s each on 16 vCPUs (AMD EPYC, Intel Xeon).", "HSE06 single point, 2 runs (164 atoms): 415 to 482 s each on 16 vCPUs (AMD EPYC)."]}